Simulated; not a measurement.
{"fragment": "MoH2(EtCp)", "formula": "MoC7H11", "abbreviations": {"EtCp": "ethylcyclopentadienyl, C7H9"}, "face": "Mo(110)", "about": "Part of a network of reactions for the thermal atomic layer deposition of Mo on itself. The slab was cut from the crystal at rev-vdW-DF2's lattice (a = 3.149 Å), and is 6.7 Å thick, with its lowest 50% of atoms held. In rev-vdW-DF2's tests of this slab with Cl, CO and an adatom, a finer k-mesh than the energies' moved an energy of adsorption by up to 0.03 eV (1.5%), a wider cell (where the site was the same) by 0.02 eV (0.8%), and more held layers by 0.02 eV (0.9%), where the percentages are of those energies' mean size. ", "method": "Plane-wave PAW DFT. rev-vdW-DF2 made the structures and vibrations, from starts that learned potentials proposed, and r²SCAN+rVV10, optB88-vdW and RPBE are single points on those structures. optB88-vdW is close kin to rev-vdW-DF2, so their agreement shows little, and RPBE has no dispersion, so it binds large fragments too weakly. A star marks what is adsorbed. Each fragment is alone in its cell on a clean face, where a film that grows is crowded and rough. Energies are electronic, with no zero-point energy unless they say so. The slab is Mo64, with its lowest 32 atoms held, in a cell of 1.12 nm² by 25 Å, with a dipole correction. Its k-mesh is 2×2 shifted for structures and 3×3 for energies, which are extrapolated from a Gaussian smearing of 0.2 eV. Each energy had a search for lower electronic states. rev-vdW-DF2's also tested for a magnet, and the other methods have spin only where it found one. Free molecules and solids were relaxed in rev-vdW-DF2 too, in cells and meshes of their own, and each method has one cutoff for them and the slab. Atoms count as bonded within 1.22 times the sum of their covalent radii plus 0.1 Å, and hollows of different stacking aren't told apart. Wavenumbers are with the slab held still, so by the reduced mass the stretch of a bond to one of its atoms is too low, by up to about half where that atom is much the lighter.", "search": "The learned potential PET-MAD relaxed 112 starts, which were made by docking it at random sites. It then tried 96 changes to the lowest. Another learned potential relaxed 144 more starts. DFT relaxed 5 of the proposed structures.", "known_errors": ["Against 9 binding energies of H, O and small molecules on Ru, Rh and Ir, derived from measurements, the mean absolute error was 0.33 eV (29% of the mean size) in rev-vdW-DF2, 0.49 (43%) in r²SCAN+rVV10, 0.33 (29%) in optB88-vdW and 0.29 (25%) in RPBE. In rev-vdW-DF2, all of them were too strong. RPBE's error is mostly that of NH₃ and two alkanes, which it binds too weakly or not at all. In rev-vdW-DF2, 7 differences between them of over 0.2 eV (0.61 on average) were 25% off, and 100% had the right sign. So rev-vdW-DF2 missed our pass mark (0.2 eV and 25%, with differences under 50% off and 85% right in sign). Trends between faces are barely tested. No measured case had a halogen, a precursor or a large ligand, or was on Mo or a compound.", "In all 26 whole reactions that were checked against tabulated enthalpies (of metal halides, carbonyls and RuO₄), all four methods put the way from the gaseous precursor to the film too far uphill, by a mean 1.6 to 1.9 eV a molecule (47% to 57% of the mean size). Their spread doesn't show this error, and how it's shared among the steps is unknown.", "A random 75 early fragments were searched again, about three times as hard and from another seed. In rev-vdW-DF2 that found a state over 0.1 eV lower (3% of a mean formation energy) in 6 of them, by at most 0.8 eV. The larger ones among them had had about 50 to 65 starts on PET-MAD, where later ones have 112."], "first_starts_that_became_something_else_on_PET-MAD": {"MoH(EtCp)* + H*": 5, "MoH2(cyclo[C(CH2CH3)CCHCHCH])* + H*": 2}, "formation_energy_eV": {"reaction": "Mo(solid) + 7 CH4(g) → MoH2(EtCp)* + 8.5 H2(g)", "rev-vdW-DF2": 4.31, "r²SCAN+rVV10": 4.83, "optB88-vdW": 4.28, "RPBE": 6.37, "range": "2.09 eV, 42% of their mean size (0.55 eV without RPBE)", "signs": "agree"}, "in_rev-vdW-DF2": {"bonded": "Mo to 4 Mo; H to 2 Mo (×2)", "bonds_to_the_slab_Å": {"Mo1–Mo(s)": [2.49, 2.6, 2.96, 2.99], "H18–Mo(s)": [1.97, 2.09], "H19–Mo(s)": [1.97, 2.09]}, "own_bonds_Å": {"C2–C6": 1.53, "Mo1–C9": 2.42, "C6–C9": 1.5, "Mo1–C10": 2.39, "C9–C10": 1.43, "Mo1–C12": 2.33, "C10–C12": 1.43, "Mo1–C14": 2.32, "C12–C14": 1.43, "Mo1–C16": 2.35, "C9–C16": 1.43, "C14–C16": 1.43, "Mo1–H18": 1.9, "Mo1–H19": 1.9}, "bader_charge_e": -0.58, "bader_charges_e": {"Mo1": 0.67, "C2": 0.03, "C6": 0.05, "C9": -0.1, "C10": -0.13, "C12": -0.14, "C14": -0.14, "C16": -0.14}, "work_function_eV": {"clean": 4.84, "with_it": 4.16}, "d_band_centre_of_the_bonded_atoms_when_clean_eV": -0.21, "largest_move_of_a_slab_atom_Å": 0.11, "wavenumbers_cm-1": "26 42 54 84 92 116 151 167 211 234 318 332 350 440 579 595 633 650 698 767 782 795 823 832 857 891 964 987 989 1005 1023 1031 1040 1047 1188 1196 1202 1208 1235 1277 1346 1353 1360 1388 1408 1440 1443 1466 2659 2939 2946 3009 3012 3119 3128 3140 3151", "poses_and_their_eV_above_it_on_the_structures_mesh": [["Mo to 4 Mo; H to 2 Mo (×2)", 0.0], ["Mo to 4 Mo; H to 1 Mo (×2)", 0.16]], "structure_Å": "Mo1 0.00 0.00 2.00; C2 -0.53 -4.26 4.32; H3 -0.36 -5.31 4.04; H4 0.02 -4.06 5.25; H5 -1.60 -4.13 4.51; C6 -0.06 -3.33 3.20; H7 -0.64 -3.59 2.28; H8 1.01 -3.50 2.97; C9 -0.27 -1.88 3.50; C10 -1.52 -1.17 3.44; H11 -2.46 -1.59 3.10; C12 -1.31 0.15 3.93; H13 -2.07 0.93 4.01; C14 0.06 0.27 4.31; H15 0.54 1.16 4.72; C16 0.70 -0.97 4.03; H17 1.75 -1.21 4.19; H18 1.80 0.34 1.50; H19 -0.31 1.81 1.51; Mo(s) 1.92 -1.18 0.08; Mo(s) 1.00 1.45 0.09; Mo(s) -0.87 -1.20 0.01; Mo(s) -1.78 1.43 0.07"}, "run_times": ["a search for a fragment's poses with the learned potential PET-MAD (83 atoms): 532 s on 16 vCPUs (AMD EPYC).", "relaxations with a learned potential, and not DFT (83 atoms): 38 s on one shared H100.", "rev-vdW-DF2 relaxation of a slab, 6 runs (64 to 83 atoms): 29 to 1,139 s each on 16 vCPUs (AMD EPYC, Intel Xeon).", "rev-vdW-DF2 single point on a slab, with a search for lower electronic states, 3 runs (64 to 83 atoms): 20 to 340 s each on 16 vCPUs (AMD EPYC).", "r²SCAN+rVV10 single point on a slab, with a search for lower electronic states, 2 runs (64 to 83 atoms): 157 to 166 s each on 16 vCPUs (AMD EPYC).", "optB88-vdW single point on a slab, with a search for lower electronic states, 2 runs (64 to 83 atoms): 41 to 276 s each on 16 vCPUs (AMD EPYC, Intel Xeon).", "RPBE single point on a slab, with a search for lower electronic states, 2 runs (64 to 83 atoms): 45 to 65 s each on 16 vCPUs (AMD EPYC, Intel Xeon).", "rev-vdW-DF2 force constants of an adsorbate by finite differences in the DFT code, 4 runs (83 atoms): 511 to 2,361 s each on 16 vCPUs (AMD EPYC, Intel Xeon)."]}